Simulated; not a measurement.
{"material": "amorphous In₆₅Zn₃₅ oxide", "nominal_atomic_percent": {"In": 27.96, "O": 56.99, "Zn": 15.05}, "how_its_cells_were_made": "The learned potential PET-MAD-S 1.6 cooled 6 melts of about 100 atoms (starting temperature 3100 to 3600 K) at 68 to 80 K/ps, with its pressure corrected to DFT's, to 45% of their starting temperature, and then to 300 K in a few ps. VASP, in r²SCAN+rVV10 without spin, then relaxed each glass's atoms and volume at 0 K. Springs kept the hot anions from pairing. So fast a quench leaves more disorder than a real glass has, and the composition may really crystallise or unmix.", "cells": 6, "density": {"method": "The volume that VASP's r²SCAN+rVV10 gave after the learned potential's quench.", "known_error": "It was 4% from the measured density (root mean square) in 45 oxide glasses and dense films.", "g_per_cm3": 6.55}, "thermal_conductivity": {"method": "Calculated by the harmonic theory of Allen and Feldman, in r²SCAN+rVV10 without spin, by our plane-wave PAW DFT code. That relaxed each cell's atoms again at its volume, to 0.003 eV/Å, and found its force constants by perturbation theory, at 500 eV and Γ. They were interpolated to 4×4×4 wavevectors, with the long-ranged forces of the Born charges. A mode's diffusivity sums its couplings to the others by the heat flux, and we gave that sum's delta function a Gaussian's standard deviation of 0.93 to 0.97 meV, which is four spacings of the lower half of the modes. The modes have Bose–Einstein statistics, and the structure is frozen at every temperature. Anharmonicity, the long free paths of sound waves, any electrons' heat and a film's interfaces are left out.", "known_error": "It usually reads low, and it failed its check on films. For about 55 bulk oxide glasses at room temperature, it gave a median 0.8 of the measured value, and 0.65 to 1.1 for eight in ten. About a quarter of those were measured as diffusivities, which we multiplied by our own heat capacities. For 19 oxide and nitride films the median was 0.8 too, but that range was 0.5 to 1.6, and it predicted the changes between one laboratory's films no better than assuming none. In–Zn and In–Ga–Zn oxides read 0.45 to 0.75, and no oxide of Hf or Zr could be checked. Other temperatures are nearly unchecked, and the cold values can be much lower still, as Si₃N₄'s was at 100 K.", "numerical_tests": "In tests on three to fourteen oxide cells each, other k-points, a higher cutoff or HSE06 moved the value at 300 K by under 2%. Twice the atoms moved Al₂O₃'s by 2%, and SiO₂'s by −1 ± 8%. VASP's force constants, with our own sum, agreed within 3% in two cells.", "cautions": ["Some of these results are doubtful; see the notes after them."], "at_300_k_w_per_m_k": 0.816, "its_standard_error_over_the_cells": 0.01, "by_cell_at_300_k_w_per_m_k": {"1": 0.838, "2": 0.822, "3": 0.849, "4": 0.78, "5": 0.842, "6": 0.766}, "thermal_diffusivity_at_300_k_mm2_per_s": 0.317, "by_temperature_w_per_m_k": {"100 K": 0.472, "150 K": 0.614, "200 K": 0.709, "250 K": 0.773, "300 K": 0.816, "400 K": 0.867, "500 K": 0.894, "600 K": 0.91}, "notes_on_the_results": {"cautions": ["In cell 1, the Bragg reflections are near or over our limit for a glass, so there may be some crystalline order."]}}, "minimum_thermal_conductivity": {"method": "Cahill and Pohl's formula, for comparison, with the speeds of sound from Voigt's averages of VASP's r²SCAN+rVV10 elastic constants. For those a learned potential proposed how the ions follow a strain.", "known_error": "For about 75 oxides and nitrides, the value at 300 K was a median 1.0 times the measured one, and 0.7 to 1.6 for eight in ten. Such cells' Young's moduli average about a fifth under the measured ones, so the speeds are probably a tenth low.", "longitudinal_and_transverse_speeds_km_per_s": [4.89, 2.38], "at_300_k_w_per_m_k": 0.88, "at_high_temperature_w_per_m_k": 0.97}, "thermodynamics": {"method": "Our harmonic sums over the same r²SCAN+rVV10 modes of our DFT code, at constant volume.", "known_error": "They weren't checked against measurements. They leave out anharmonicity, expansion, the glass transition and the configurational entropy.", "heat_capacity_j_per_g_k": {"100 K": 0.184, "150 K": 0.263, "200 K": 0.322, "250 K": 0.364, "300 K": 0.393, "400 K": 0.429, "500 K": 0.448, "600 K": 0.46}, "vibrational_entropy_at_300_k_j_per_k_and_mole_of_atoms": 23.1, "zero_point_energy_mev_per_atom": 58.4}, "vibrations": {"method": "Our sums over the same harmonic r²SCAN+rVV10 modes and Allen–Feldman diffusivities of our DFT code, with the cells pooled. A participation ratio is 1 where all atoms share a mode's energy equally.", "known_error": "They weren't checked against measurements. In four cells of various glasses, VASP's wavenumbers agreed within about 5 cm⁻¹ (root mean square). So small a cell describes the lowest band poorly, and overstates a localised mode's participation ratio.", "columns": ["per cent of the modes", "their mean diffusivity in mm²/s", "per cent of the conductivity at 300 K", "their mean participation ratio at Γ", "per cent of the infrared intensity at Γ, by the Born charges of every cell"], "by_wavenumber_per_cm": {"0 to 50": [2.2, 0.819, 6.9, 0.2, 0.3], "50 to 100": [10.5, 0.449, 18.2, 0.3, 1.4], "100 to 150": [13.5, 0.403, 20.7, 0.33, 2.6], "150 to 200": [10.0, 0.376, 13.9, 0.36, 3.9], "200 to 250": [8.5, 0.268, 8.1, 0.36, 6.1], "250 to 300": [6.9, 0.171, 4.0, 0.3, 7.6], "300 to 350": [6.6, 0.231, 4.9, 0.26, 16.6], "350 to 400": [6.8, 0.268, 5.5, 0.26, 18.3], "400 to 450": [7.3, 0.264, 5.4, 0.28, 18.6], "450 to 500": [6.8, 0.258, 4.5, 0.28, 10.0], "500 to 550": [7.0, 0.232, 3.9, 0.26, 6.3], "550 to 600": [6.1, 0.188, 2.5, 0.21, 3.9], "600 to 650": [5.4, 0.12, 1.3, 0.14, 2.9], "650 to 700": [1.9, 0.043, 0.1, 0.05, 1.2], "700 to 750": [0.5, 0.014, 0.0, 0.02, 0.5], "750 to 800": [0.1, 0.009, 0.0, 0.01, 0.1]}}, "dielectric_response": {"method": "Perturbation theory in r²SCAN+rVV10 by our DFT code, on a shifted 2×2×2 mesh, with the ions' part from the harmonic modes at Γ. One soft mode can dominate that part in a cell, so these are medians over every cell.", "known_error": "These weren't themselves checked against measurements. In 356 oxide cells both constants were a median 2% above those of a method in VASP, whose static constant erred by about 25% against measured oxides. That one was 1.6 to 1.8 times too high for five of nine films with much La or Zr, and only 0.4 to 0.6 of the four highest measured constants, those of Nb₂O₅, SrTa₂O₆, LaLuO₃ and a bismuth borate.", "electronic_dielectric_constant": 4.54, "static_dielectric_constant": 16.0, "mean_born_charges_e": {"In": 3.22, "O": -2.15, "Zn": 2.13}}, "run_times": ["r²SCAN+rVV10 relaxation, perturbation theory with a field and Allen–Feldman sums in our DFT code, 6 runs (100 atoms): 689 to 930 s each on 16 vCPUs (AMD EPYC)."]}